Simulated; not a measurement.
{"formula": "Pt2Ag6Au", "space_group": "C2/m", "property": "relaxed structure and formation energy", "method": {"name": "r²SCAN", "program": "our DFT code", "known_error": "On alloys and other crystals with few anions or none in our tests, it missed measured formation enthalpies by 0.05 eV per atom and volumes by 1.5% on average. Its competing phases and elements may have used any of our builds. Put on one zero, their energies agreed within 0.13 meV per atom in nine of ten, but about one magnetic run in fifty ended in another state."}, "notes": ["A learned potential took the relaxation's first steps, and DFT finished it. No distortion of lower symmetry was looked for, except any that an order of spins or orbitals brings, so the crystal may be unstable against one.", "The values with spin–orbit coupling rest on a further run, with no atom moved. All the others leave it out. In our tests on six compounds, our DFT code and VASP differed by 0.01 eV per atom on average in the coupling's effect on the formation energy.", "The hull is built from a list of measured and predicted phases of these elements, in the same method. Most of those were relaxed by a learned potential and then loosely by DFT, which in a few left the potential's cell as it was.", "In our tests the cohesive energies of 22 transition metals missed by 0.4 eV per atom on average, and a compound carries its elements' errors in proportion.", "The states at the Fermi level are averaged over about 0.1 eV.", "A label such as Ag1 counts that element's sites, in the structure's order.", "The formation energy is relative to fcc Pt, fcc Ag and fcc Au.", "Our list of phases has no other structure of this formula, so none was compared."], "values": {"formation_energy_eV_per_atom": -0.027, "energy_above_hull_meV_per_atom": 37, "cohesive_energy_eV_per_atom": 3.58, "band_gap_eV": 0.0, "states_at_fermi_level_per_eV_per_atom": 0.27, "unenhanced_sommerfeld_coefficient_mJ_per_K2_per_mol_of_atoms": 0.63, "density_g_per_cm3": 13.61, "volume_Å3_per_atom": 16.73, "magnetic_order": "none", "formation_energy_with_spin_orbit_eV_per_atom": -0.013, "band_gap_with_spin_orbit_eV": 0.0, "states_at_fermi_level_with_spin_orbit_per_eV_per_atom": 0.28, "dimensions_of_bonding": 3, "is_polar": false, "nearest_neighbours_Å": {"Ag–Ag": 2.84, "Pt–Au": 2.84, "Pt–Ag": 2.85}, "neighbours": {"Pt": "2 Au at 2.84 Å and 10 Ag at 2.85 to 2.89 Å [cuboctahedron]", "Ag1": "8 Ag at 2.84 to 2.89 Å, 1 Au at 2.87 Å and 3 Pt (1 at 2.87 and 2 at 2.89 Å) [cuboctahedron]", "Ag2": "3 Pt (2 at 2.85 and 1 at 2.87 Å) and 9 Ag at 2.86 to 2.92 Å [cuboctahedron]", "Ag3": "5 Ag (2 at 2.84 and 3 at 2.86 Å), 3 Au (1 at 2.86 and 2 at 2.90 Å) and 4 Pt (1 at 2.86, 1 at 2.88 and 2 at 2.89 Å) [cuboctahedron]", "Au": "4 Pt at 2.84 Å and 8 Ag (2 at 2.86, 2 at 2.87 and 4 at 2.90 Å) [cuboctahedron]"}, "shortest_distances_of_other_pairs_Å": {"Pt–Pt": 3.98}, "lowest_mixture_of_other_formulas": [{"formula": "Ag3Au", "space_group": "Pm-3m", "share_of_atoms": 0.444, "formation_energy_eV_per_atom": -0.059, "structure_is_from": "the Materials Project"}, {"formula": "PtAg2", "space_group": "P-3m1", "share_of_atoms": 0.333, "formation_energy_eV_per_atom": -0.057, "structure_is_from": "Alexandria"}, {"formula": "PtAg", "space_group": "R-3m", "share_of_atoms": 0.222, "formation_energy_eV_per_atom": -0.082, "structure_is_from": "the Materials Project"}], "energy_above_that_mixture_meV_per_atom": 37}, "structure": {"cell": {"a": 9.136, "b": 4.065, "c": 8.613, "beta": 109.68}, "sites": [["Pt", "4i", 0.3359, 0, 0.7789], ["Ag", "4i", 0.0021, 0, 0.6673], ["Ag", "4i", 0.3303, 0, 0.4437], ["Ag", "4i", 0.332, 0, 0.1123], ["Au", "2a", 0, 0, 0]], "relaxed_in": "r²SCAN", "before_relaxation": {"source": "a calculated one from the Alexandria database", "space_group": "C2/m", "cell": {"a": 9.283, "b": 4.09, "c": 8.725, "beta": 110.25}, "sites": [["Pt", "4i", 0.3358, 0, 0.7794], ["Ag", "4i", 0.0021, 0, 0.6678], ["Ag", "4i", 0.3304, 0, 0.4437], ["Ag", "4i", 0.3321, 0, 0.1123], ["Au", "2a", 0, 0, 0]]}}, "notes_on_the_results": {"notes": ["No lower state came from starting with parallel spins."]}, "run_times": {"relaxation_and_ground_state": ["The learned potential PET-MAD, first guess at the structure, which DFT may not use (9 atoms): 12 s on 4 vCPUs (AMD EPYC).", "Our DFT code, r²SCAN single point, 2 runs (9 atoms): 12 s (240 k-points, light settings) and 16 s (72 k-points, spin-polarised) on 4 vCPUs (AMD EPYC).", "Our DFT code, r²SCAN single point, 3 runs (9 atoms): from 7 s (240 k-points, spin-polarised, light settings) to 13 s (675 k-points) on 16 vCPUs (AMD EPYC), summing to 29 s.", "Our DFT code, r²SCAN relaxation, 2 runs (9 atoms): 12 s (240 k-points, 6 steps) and 21 s (675 k-points, 5 steps) on 16 vCPUs (AMD EPYC).", "Our DFT code, r²SCAN single point with band energies (9 atoms, 300 k-points, bands at 432 k-points): 14 s on 16 vCPUs (AMD EPYC).", "Our DFT code, r²SCAN single point with density of states (9 atoms, 144 k-points, 1,152-point k-mesh for the density of states): 14 s on 16 vCPUs (AMD EPYC).", "Our DFT code, r²SCAN+SOC single point with density of states (9 atoms, 144 k-points, 1,152-point k-mesh for the density of states): 47 s on 16 vCPUs (AMD EPYC).", "Together these used 39 vCPU-minutes."]}}